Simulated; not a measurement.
{"formula": "KZrSnF7", "space_group": "Pmna", "property": "orbital make-up of the electronic states", "method": {"name": "r²SCAN, with Löwdin's projections of the states", "program": "our DFT code", "known_error": "In our tests on 61 crystals, our DFT code and VASP agreed within 0.05 eV on a centre and 1 point on a share nine times in ten, but another choice of orbitals often changes a share by 10 to 60% of itself, and typically moves a centre by 0.1 eV, or by 0.3 for an early metal's d and 0.7 for a metal's p."}, "notes": ["Our DFT code projects the states on free atoms' orbitals, made orthogonal by Löwdin's method, and our own script averages over energy, so counts and shares are approximate.", "A shell's centre is the mean energy of the middle 80% of its filled states, over all its element's atoms, and its marks are the means around their 10% and 90% points. Its count includes its share of the bonds, so a formally empty shell has one too.", "What a shell has below the lowest energy that is counted, as in the 2s bands of N, O and F, is left out, so its count can be short.", "Energies are from the valence-band top, and states are counted down to −12 eV, or −17 for K 3p and Sn 5s. A shell may have gaps between its marks, so its centre is a mean and needn't be a level. Weight in a distant band can pull a mark far out, and the centre too.", "The shares of the highest filled and the lowest empty state are means over any states that are degenerate with them. Those within 0.3 eV can differ, since a flatter band nearby can outweigh that state.", "The rest of the states lies in shells that aren't named, such as most elements' outer s, or in no orbital, as between the atoms. Most metals' empty p shells aren't projected on, so their neighbours' counts and shares take in part of that weight.", "These states are calculated without spin–orbit coupling, which would split Sn 5p.", "The remaining notes are on the crystal's structure and ground state.", "The gap of a halide in r²SCAN is typically 25 to 35% too narrow, by our tests."], "values": {"filled_shells": {"K 3p": {"electrons_per_atom": 6.0, "centre_eV": -11.84, "lower_mark_eV": -11.9, "upper_mark_eV": -11.8}, "Zr 4d": {"electrons_per_atom": 1.5, "centre_eV": -5.33, "lower_mark_eV": -6.2, "upper_mark_eV": -3.9}, "Sn 5s": {"electrons_per_atom": 1.7, "centre_eV": -3.12, "lower_mark_eV": -7.5, "upper_mark_eV": -0.1}, "Sn 5p": {"electrons_per_atom": 0.9, "centre_eV": -3.62, "lower_mark_eV": -6.0, "upper_mark_eV": -0.3}, "F 2p": {"electrons_per_atom": 5.6, "centre_eV": -4.13, "lower_mark_eV": -5.8, "upper_mark_eV": -2.9}}, "shares_within_0.3_eV_of_the_valence_band_top_percent": {"Sn 5s": 53, "F 2p": 30, "Sn 5p": 13, "Zr 4d": 1, "the rest": 3}, "shares_within_0.3_eV_of_the_conduction_band_bottom_percent": {"Zr 4d": 80, "F 2p": 12, "Sn 5p": 4, "the rest": 4}, "shares_of_the_highest_filled_state_percent": {"Sn 5s": 52, "F 2p": 30, "Sn 5p": 14, "Zr 4d": 1, "the rest": 2}, "shares_of_the_lowest_empty_state_percent": {"Zr 4d": 81, "F 2p": 10, "Sn 5p": 7, "the rest": 3}}, "structure": {"cell": {"a": 8.356, "b": 5.949, "c": 12.428}, "sites": [["K", "4g", 0.25, 0.2875, 0.25], ["Zr", "4h", 0, 0.2493, 0.5851], ["Sn", "4h", 0, 0.2601, 0.9078], ["F", "4e", 0.3559, 0, 0], ["F", "4h", 0, -0.0019, 0.6933], ["F", "4h", 0, 0.3729, 0.4275], ["F", "4h", 0, 0.3828, 0.0836], ["F", "4h", 0, 0.403, 0.7413], ["F", "8i", 0.2343, 0.346, 0.6087]], "relaxed_in": "r²SCAN", "starting_structure": "a measured one from the Crystallography Open Database"}, "ground_state": {"method": "r²SCAN", "program": "our DFT code", "energy_above_hull_meV_per_atom": 0, "magnetic_order": "none"}, "notes_on_the_results": {"notes": ["The highest energy at which K 3p holds most of the states is −11.75 eV, and the next band begins 4.05 eV above that."]}, "run_times": {"this_property": ["Our DFT code, r²SCAN single point with density of states (40 atoms, 45 k-points, 350-point k-mesh for the density of states): 73 s on 16 vCPUs (AMD EPYC)."]}}